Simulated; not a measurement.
{"step": "SiFN(CH3)2* → N(CH3)2* + SiF*", "face": "Ti₅Si₃(0001)", "about": "Part of a network of reactions for the thermal atomic layer deposition of Ti5Si3 on itself. The slab was cut from the crystal at rev-vdW-DF2's lattice (a = 7.444, c = 5.105 Å), and is 7.7 Å thick, with its lowest 53% of atoms held and Si and Ti outermost. In rev-vdW-DF2 it had the lowest surface energy of 13 endings of 3 low-index faces that aren't polar, each in its smallest cell, at chemical potentials midway between those of the film's equilibria with its two neighbouring solids. It's a magnet in rev-vdW-DF2, with up to 0.3 μB on an atom, and the learned potentials that proposed its structures take no spin. In rev-vdW-DF2's tests of this slab with Cl, CO and an adatom, a finer k-mesh than the energies' moved an energy of adsorption by up to 0.005 eV (0.2%), and more held layers by 0.08 eV (3.8%), where the percentages are of those energies' mean size. The moments lie in the slab's held underside, and the calculated crystal has none. They vary by a few μB a cell with the method and the k-mesh, at little cost in energy. r²SCAN+rVV10 would make the clean slab a stronger magnet, and 10 meV an atom lower than without spin, but that state isn't used.", "method": "Plane-wave PAW DFT in our DFT code. rev-vdW-DF2 made the structures and vibrations, from starts that learned potentials proposed, and r²SCAN+rVV10, optB88-vdW and RPBE are single points on those structures. optB88-vdW is close kin to rev-vdW-DF2, so their agreement shows little, and RPBE has no dispersion, so it binds large fragments too weakly. A star marks what is adsorbed. Each fragment is alone in its cell on a clean face, where a film that grows is crowded and rough. Energies are electronic, with no zero-point energy unless they say so. The slab is Ti54Si36, with its lowest 48 atoms held, in a cell of 1.44 nm² by 25 Å, with a dipole correction. Its k-mesh is 2×2 shifted for structures and 3×3 shifted for energies, which are extrapolated from a Gaussian smearing of 0.2 eV. Each energy had a search for lower electronic states. rev-vdW-DF2's also tested for a magnet, and the other methods have spin only where it found one. Wavenumbers are with the slab held still, so by the reduced mass the stretch of a bond to one of its atoms is too low, by up to about half where that atom is much the lighter. Reactants and products are each at their lowest found, and apart, from runs that aren't among those timed here. Atoms count as bonded within 1.22 times the sum of their covalent radii plus 0.1 Å, and hollows of different stacking aren't told apart.", "search": "The learned potential PET-MAD began 18 scans and 40 guesses with the bonds half made, and refined the lowest, which it also tried at 24 other places. Another learned potential climbed from 32 copies of the lowest tops. DFT tried 3 of the lowest paths, and a lower one may exist. Moves between sites and conformers are taken to be faster than the step. One calculator jumped between all these structures, which is the likely cause of any warning on its trajectory's energy.", "known_errors": ["Against 15 barriers of small molecules on Ru, Rh, Ir and NiAl, derived from measurements (three are those of functionals that match molecular beams, one of them RPBE), the mean absolute error was 0.41 eV (46% of the mean size) in rev-vdW-DF2, 0.50 (55%) in r²SCAN+rVV10, 0.35 (39%) in optB88-vdW and 0.16 (18%) in RPBE. On average rev-vdW-DF2 put the 7 from the gas 0.56 eV (77%) too low, the 5 splittings on the surface 0.29 eV (31%) too low and the 3 recombinations 0.28 eV (22%) too high. In rev-vdW-DF2, 29 differences between them of over 0.2 eV (0.87 on average) were 58% off, and 86% had the right sign. So rev-vdW-DF2 missed our pass mark (0.2 eV and 25%, with differences under 50% off and 85% right in sign). RPBE met it. Trends between faces are barely tested. No measured case had a halogen, a precursor or a large ligand, or was on Mo or a silicide.", "A random 162 steps were searched again on PET-MAD alone, about three times as hard and from another seed. In rev-vdW-DF2 its top was over 0.1 eV lower (about 14% of a typical barrier) in 24, and that much higher in 11. Only 10 of the lower ones were converged saddles that lead to the products, and those were at most 0.5 eV lower.", "As a test of the program alone, VASP made r²SCAN+rVV10 single points on the same structures for 1099 steps of smaller fragments without spin. Its barriers differed from our DFT code's by a mean 0.004 eV (0.6% of their mean size), and by at most 0.03."], "outcome": "The top is a saddle that was converged on DFT's forces, with a negative curvature along its mode. DFT relaxations from its two sides gave the structures before and after it. Those could stop at 0.05 eV/Å, so either may be a shelf and no true minimum.", "top_above_the_reactants_eV": {"rev-vdW-DF2": 1.33, "r²SCAN+rVV10": 1.55, "optB88-vdW": 1.33, "RPBE": 1.36, "range": "0.22 eV, 16% of their mean size (0.22 eV without RPBE)"}, "reaction_energy_eV": {"rev-vdW-DF2": 0.22, "r²SCAN+rVV10": 0.21, "optB88-vdW": 0.33, "RPBE": 0.38, "range": "0.17 eV, 60% of their mean size (0.12 eV without RPBE)", "signs": "agree"}, "rates": {"about": "By transition-state theory, at kT/h over the highest in free energy of the top and the two sides, with no tunnelling, diffusion or count of equivalent paths. Where two fragments meet, a constant is per site, and is to be multiplied by both coverages. The adsorbate's atoms vibrate harmonically on a rigid slab, with imaginary modes and those under 50 cm⁻¹ raised to that, which understates the entropy of what is loosely bound.", "°C": [200, 300, 400], "forward": {"rev-vdW-DF2_zero_point_change_to_the_top_eV": -0.07, "rev-vdW-DF2_prefactor_over_the_top_at_300_°C_per_s": "2.6e+13", "log10_rate_constant_per_s": {"rev-vdW-DF2": [-0.1, 2.3, 4.0], "r²SCAN+rVV10": [-2.4, 0.4, 2.4], "optB88-vdW": [-0.1, 2.3, 4.0], "RPBE": [-0.5, 2.0, 3.8], "range": [2.3, 1.9, 1.6], "range_without_RPBE": [2.3, 1.9, 1.6]}}, "backward": {"rev-vdW-DF2_zero_point_change_to_the_top_eV": -0.01, "rev-vdW-DF2_prefactor_over_the_top_at_300_°C_per_s": "1.5e+13", "log10_rate_constant_per_s": {"rev-vdW-DF2": [1.3, 3.4, 4.9], "r²SCAN+rVV10": [-1.1, 1.4, 3.2], "optB88-vdW": [2.5, 4.4, 5.8], "RPBE": [2.7, 4.6, 5.9], "range": [3.8, 3.2, 2.7], "range_without_RPBE": [3.6, 3.0, 2.6]}}}, "in_rev-vdW-DF2": {"apart": {"SiFN(CH3)2*": "N to 1 Ti; Si to 3 Ti; F to 1 Ti", "N(CH3)2*": "C to 1 Ti (×2); H to 1 Ti (×2); N to 3 Ti", "SiF*": "Si to 1 Si and 3 Ti"}, "along_the_path": {"before": {"eV_against_the_top_on_the_structures_mesh": -1.32, "parting_N5–Si10_Å": 1.83, "bonded": "N to 1 Ti; Si to 3 Ti; F to 1 Ti"}, "top": {"eV_against_the_top_on_the_structures_mesh": 0.0, "parting_N5–Si10_Å": 3.3, "bonded": "N to 1 Si and 1 Ti; Si to 3 Ti; F to 1 Ti"}, "after": {"eV_against_the_top_on_the_structures_mesh": -0.15, "parting_N5–Si10_Å": 3.49, "bonded": "N to 1 Si and 1 Ti; Si to 3 Ti; F to 1 Ti"}}, "at_the_top": {"bonds_to_the_slab_Å": {"N5–Ti(s)": [2.03], "N5–Si(s)": [2.32], "Si10–Ti(s)": [2.47, 2.57, 2.7], "F11–Ti(s)": [2.14]}, "own_bonds_Å": {"C1–N5": 1.47, "N5–C6": 1.47, "Si10–F11": 1.75}, "bader_charge_e": -1.29, "bader_charges_e": {"C1": 0.3, "N5": -1.15, "C6": 0.3, "Si10": 0.07, "F11": -0.86}, "work_function_eV": {"clean": 4.54, "with_it": 4.42}, "d_band_centre_of_the_bonded_atoms_when_clean_eV": 0.95, "moment_of_the_cell_μB": {"clean": 2.07, "with_it": 1.77}, "largest_move_of_a_slab_atom_Å": 0.35, "wavenumbers_cm-1": "125i 85 117 132 141 162 166 196 239 242 245 273 289 500 562 900 1009 1057 1096 1098 1201 1375 1396 1414 1421 1433 1440 2883 2885 2931 2935 3021 3027", "structure_Å": "C1 0.00 0.00 2.68; H2 -0.44 0.79 2.06; H3 -0.75 -0.32 3.43; H4 0.87 0.42 3.22; N5 0.41 -1.15 1.86; C6 1.20 -2.06 2.69; H7 0.57 -2.49 3.49; H8 1.61 -2.88 2.09; H9 2.04 -1.52 3.17; Si10 -2.49 -2.72 1.68; F11 -2.20 -4.42 2.03; Ti(s) -0.51 -1.70 0.14; Si(s) 1.77 -0.38 0.16; Ti(s) -2.14 -4.53 -0.11; Ti(s) -3.74 -1.74 -0.20"}}, "doubts": ["Some of these results are doubtful; see the notes after them."], "notes_on_the_results": {"doubts": ["SiFN(CH3)2* has no spin in r²SCAN+rVV10, which would make the slab a stronger magnet. Its energy includes rev-vdW-DF2's change with spin less the clean slab's, of -0.01 eV.", "SiFN(CH3)2* had the program's warning on its electronic state: unconfirmed state.", "N(CH3)2* has no spin in r²SCAN+rVV10, which would make the slab a stronger magnet. Its energy includes rev-vdW-DF2's change with spin less the clean slab's, of -0.04 eV.", "N(CH3)2* had the program's warning on its electronic state: unconfirmed state.", "SiF* has no spin in r²SCAN+rVV10, which would make the slab a stronger magnet. Its energy includes rev-vdW-DF2's change with spin less the clean slab's, of -0.02 eV.", "SiF* had the program's warning on its electronic state: unconfirmed state.", "The top has no spin in r²SCAN+rVV10, which would make the slab a stronger magnet. Its energy includes rev-vdW-DF2's change with spin less the clean slab's, of -0.01 eV.", "The top had the program's warning on its electronic state: unconfirmed state."]}, "run_times": ["a search for a fragment's poses with the learned potential PET-MAD (101 atoms): 689 s on 16 vCPUs (Intel Xeon).", "a search for a step's saddles with the learned potential PET-MAD (101 atoms): 1,453 s on 16 vCPUs (AMD EPYC).", "rev-vdW-DF2 search for a saddle and its ends in our DFT code, with the learned potential PET-MAD choosing the steps, 2 runs (101 atoms): 2,158 to 3,839 s each on 16 vCPUs (AMD EPYC).", "rev-vdW-DF2 relaxation of a slab in our DFT code (90 atoms): 360 s on 16 vCPUs (AMD EPYC).", "rev-vdW-DF2 single point on a slab in our DFT code, with a search for lower electronic states, 4 runs (90 to 101 atoms): 38 to 9,352 s each on 16 vCPUs (AMD EPYC, Intel Xeon).", "r²SCAN+rVV10 single point on a slab in our DFT code, with a search for lower electronic states, 2 runs (90 to 101 atoms): 334 to 611 s each on 16 vCPUs (Intel Xeon).", "optB88-vdW single point on a slab in our DFT code, with a search for lower electronic states (90 atoms): 889 s on 16 vCPUs (AMD EPYC).", "RPBE single point on a slab in our DFT code, with a search for lower electronic states (90 atoms): 1,175 s on 16 vCPUs (AMD EPYC).", "searches for saddles and their ends with a learned potential, and not DFT (101 atoms): 32 s on one shared H100.", "rev-vdW-DF2 single point on a slab in our DFT code, with a search for lower electronic states (101 atoms): 1,596 s on 32 vCPUs (AMD EPYC).", "optB88-vdW single point on a slab in our DFT code, with a search for lower electronic states (101 atoms): 664 s on 32 vCPUs (AMD EPYC).", "RPBE single point on a slab in our DFT code, with a search for lower electronic states (101 atoms): 887 s on 32 vCPUs (AMD EPYC).", "rev-vdW-DF2 force constants of an adsorbate by finite differences in our DFT code, 2 runs (101 atoms): 1,489 to 1,708 s each on 16 vCPUs (AMD EPYC, Intel Xeon)."]}